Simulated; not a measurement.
{"formula": "Ti4CN3", "space_group": "Pm-3m", "property": "a calculation that gave no result", "of": {"calculation": "a search for hops in a learned potential", "settings": {"ion": "N", "by": "interstitial"}}, "method": {"name": "a search for hops in a learned potential, for the crystal as relaxed in r²SCAN", "program": "UPET 0.3.1, and the DFT code"}, "structure": {"cell": {"a": 4.254}, "sites": [["Ti", "1a", 0, 0, 0], ["Ti", "3c", 0, 0.5, 0.5], ["C", "1b", 0.5, 0.5, 0.5], ["N", "3d", 0.5, 0, 0]], "relaxed_in": "r²SCAN", "starting_structure": "an ordered model of a disordered alloy, made by putting other elements into a structure from the Materials Project or the Crystallography Open Database and relaxing it with the learned potential PET-OMat"}, "ground_state": {"method": "r²SCAN", "program": "dft", "energy_above_hull_meV_per_atom": 5, "magnetic_order": "none"}, "notes_on_the_results": {"notes": ["No barrier is given for interstitial N, since the search in the learned potential failed to reach the saddle of a hop that may decide the barrier, and a second search, in PET-OMat, gave no sound path either. So DFT had no sound path to calculate. The search ran in the learned potential PET-MAD, in a supercell of 64 atoms that repeats every 8.5 Å, with the crystal's lattice held. The interstitial and its saddles were then relaxed again in a cell of 256 atoms (14.7 Å), whose energies are given. The interstitial can rest in several forms. Form A is at (0.32, 0.32, 0.32), with 1 C at 1.35 Å and 4 Ti at 1.93 to 2.05 Å. Form B, which is 0.65 eV higher, is at (0.00, 0.11, 0.38), with 4 Ti at 1.90 to 2.14 Å and 1 N at 1.33 Å. Energies are counted from the interstitial's lowest form. The interstitial's lowest hops are one from form A to form A, of 1.50 Å along ⟨100⟩, with its saddle at 0.45 eV in the smaller cell; one from form A to form A, of 2.61 Å along ⟨111⟩, at 0.46 eV in the smaller cell; one from form A to form B, of 2.09 Å along ⟨221⟩, at 0.77 eV (1.16 in the smaller cell). A saddle that is given only for the smaller cell couldn't be followed into the larger. Of 17 candidate hops, 3 were followed to a saddle. As the potential relaxes them, without DFT, the hops that it followed to a saddle cross the crystal in all three directions at 0.77 eV, which fails a check and may be far off. That figure doesn't count as a value. As the potential relaxes it, a form of the interstitial has equivalent places 0.6 Å apart, which the search counts as one. No saddle was sought for the step between them, so if the path needs that step, the barrier may be higher. Halfway along, and roughly relaxed by the potential in the smaller cell, one hop whose saddle wasn't reached lies at 1.17 eV. The search broke down there, so that is no result. Its band had its highest image at 42.57 eV when given up, which is no result either. The search was then repeated with PET-OMat as the potential. Halfway along, and roughly relaxed by the potential in the smaller cell, one hop whose saddle wasn't reached lies at 0.78 eV. The search broke down there, so that is no result. Its band had its highest image at 15.68 eV when given up, which is no result either. Every barrier, place, length and energy here, but the perfect crystal's, comes from structures that the learned potential relaxed and DFT didn't. Fixed settings of the search for hops, unless a run says otherwise: BFGS relaxes the defect's forms to 0.015 eV/Å or for 150 steps, whichever comes first. A band starts with 5 to 9 images between its ends, and has springs of 1 eV/Å² and the improved tangent. FIRE moves it to 0.3 eV/Å or for 25 steps, and then, with its top image climbing and looser limits for the others, to 0.04 eV/Å or for 80 steps. A band that passes a resting place is split there. A top image that hasn't settled is then moved on its own, by BFGS. A hop is given up if its ends relax to other places, if over 0.12 eV/Å is left on its top image, or if an atom jumps over 2.2 Å between images. In a larger cell BFGS relaxes each form and saddle to 0.01 eV/Å or for 110 steps, with a saddle kept from moving along its band. Any band still running 120 minutes into the search is stopped, and so is any relaxation at 180 minutes. Within one search, any second potential only recalculates the energies, with no atom moved, and its figures aren't given here."]}, "run_times": {"this_calculation": ["The learned potential PET-MAD, relaxations and nudged elastic bands for an interstitial's hops (65 atoms, at least 3 paths, minima and saddles relaxed again with 257 atoms): 37 min on 16 vCPUs (AMD EPYC).", "The learned potential PET-OMat, relaxations and nudged elastic bands for an interstitial's hops (65 atoms, at least 4 paths, minima and saddles relaxed again with 257 atoms): 37 min on 16 vCPUs (AMD EPYC).", "Together these used 20 vCPU-hours."]}}